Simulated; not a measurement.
{"compound": "Al(C2H6Se)Cl3", "formula": "C2H6AlCl3Se", "g_per_mol": 242.4, "ligands_with_charges_guessed_from_their_bond_lengths": {"C2H6Se": "C[Se]C, bound by 1 Se", "Cl": "[Cl-], bound by 1 Cl"}, "crystal": "The start is a measured structure (at 100 K, George et al., 2014, doi:10.1039/c3dt52991f; COD 7029106). As it's used here, it's in Pbcm and is made of molecules, with 4 C2H6AlCl3Se in a primitive cell.", "method": "Plane-wave PAW DFT in VASP 6.6.1, at 520 eV, without spin–orbit coupling. rev-vdW-DF2 relaxed the crystal, with its cell and in its starting symmetry unless a mode at Γ proved clearly unstable, and the free molecule. r²SCAN-D4, r²SCAN+rVV10 and, in all but the dearest crystals, PBE0-D4 are single points on those structures. The compound is taken to stay this crystal and to evaporate whole: melting, other crystal forms, the loss of a ligand and decomposition weren't calculated, so a value doesn't show that it can be sublimed. Each molecule is in a cube that keeps it over 9 Å from its images, with a dipole correction. The crystal's k-mesh is 3×2×2 for its energies, in a primitive cell of 6.2×10.4×12.6 Å. PBE0's exact exchange is cut off at 7 Å in both phases. No larger or smaller molecule was tried in the vapour. Every method shares rev-vdW-DF2's harmonic vibrations. The crystal has no thermal expansion or disorder, which overstates the entropy of sublimation and the pressure. The gas is ideal, with one conformer and any mirror image. Above its melting point the real pressure is the liquid's, which is lower. The vibrations come from finite differences, of 0.015 Å in the gas and 0.015 Å in the crystal, in a cell of 104 atoms at one k-point, with Phonopy and no dipole–dipole correction. Imaginary modes count as real, and none as under 8 cm⁻¹. By our own approximation, each group that can turn has a weak further spring, so that its entropy tends to a free rotor's and doesn't grow without limit.", "known_errors": ["In a check against measurements, rev-vdW-DF2 met our marks for enthalpies and temperatures, but missed our mark for changes between like compounds. They're mostly halides, carbonyls, cyclopentadienyls and β-diketonates, with no amide or alkoxide. Some vibrations, single points and gases' shapes were redone after its first scores.", "On 69 measured crystals the enthalpy's mean error was 13% in rev-vdW-DF2, 13% in r²SCAN-D4, 19% in r²SCAN+rVV10 and 11% in PBE0-D4, with biases of +8%, +3%, +17% and +3%. Part of that is the measurements', as two of one compound differ by 13% on average, in the 39 that have several. In rev-vdW-DF2 the change between 92 like pairs was off by 14 kJ/mol (81% of its mean size), with the right sign in 40 of the 53 changes of 10 kJ/mol or more.", "On 29, the kelvins at which a measured pressure is reached were off by 8%, 12%, 8% and 12%, in that order of methods, and the pressures by a mean 1.0, 1.6, 1.0 and 1.7 powers of ten. For the 16 metal-organics, hypothetical packings included, log10 of the calculated pressure over the measured one averaged +1.2, +1.9, +0.1 and +2.4, and 9 M(acac)3's entropies of sublimation were 12 to 20% too high, which r²SCAN+rVV10's high enthalpies offset.", "Hypothetical packings were off by 24% in 25 enthalpies and 15% in 6 temperatures, in rev-vdW-DF2. The worst temperature, ZrBr4's, was off by -44%.", "A second DFT program, our DFT code, repeated 44 early crystals' static energies on the same structures. It differed by a mean 1.5% in r²SCAN+rVV10, but was always lower in rev-vdW-DF2: by 4 to 7% for compounds with carbon, and by up to 18% for halides.", "In small crystals, 680 eV (six tested) or finer grids (five) moved the static energies by 0.6% at most. Another 3 Å on the least vacuum and the mesh's least repeat (eleven) moved them by up to 0.3%, or 2% in SbI3. A larger cell for the vibrations moved six crystals' entropies by up to 1.6%, and their lowest optical modes by up to 7%, but in 39 whose first cell had forces of over 0.04 eV/Å it moved the entropy by up to 6%, and in 17 of those a low mode by 10 to 58%. ", "For a random 30 early molecules of over 35 atoms, a longer search of the gas's shapes, from another seed, gained at most 0.6 kJ/mol (0.3% of the static energy). "], "spin": {"net_unpaired_electrons": "0", "about": "No other spin of the crystal's own molecule was calculated."}, "sublimation": [{"change": "Al(C2H6Se)Cl3, crystal → Al(C2H6Se)Cl3, gas", "static_energy_kJ_per_mol": {"rev-vdW-DF2": 96.5, "r²SCAN-D4": 88.1, "r²SCAN+rVV10": 96.5, "PBE0-D4": 94.1, "range": "8.4 kJ/mol, 9% of their mean size"}, "enthalpy_at_298_K_kJ_per_mol": {"rev-vdW-DF2": 91.0, "r²SCAN-D4": 82.5, "r²SCAN+rVV10": 90.9, "PBE0-D4": 88.5, "range": "8.5 kJ/mol, 10% of their mean size"}, "entropy_at_298_K_and_1_bar_J_per_mol_K": 206, "zero_point_change_kJ_per_mol": -3.7}], "vapour_pressure_over_the_crystal": {"°C": [25, 75, 125], "log10_Pa": {"r²SCAN-D4": [1.3, 3.3, 4.9], "PBE0-D4": [2.4, 4.1]}, "K_at_which_it_is_133_Pa_(1_Torr)": {"rev-vdW-DF2": 349, "r²SCAN-D4": 317, "r²SCAN+rVV10": 349, "PBE0-D4": 340, "range": "32 K, 9% of their mean size"}}, "parts_of_the_first_static_energy_kJ_per_mol": {"parting_the_rigid_molecules_in_rev-vdW-DF2": 113.6, "their_relaxing_in_the_gas_in_rev-vdW-DF2": -17.1, "the_D4_term_of_r²SCAN-D4": 40.5, "the_D4_term_of_PBE0-D4": 78.7}, "in_rev-vdW-DF2": {"mean_bonds_Å": {"measured": {"Al–Cl": 2.116, "Al–Se": 2.486}, "relaxed_crystal": {"Al–Cl": 2.14, "Al–Se": 2.516}, "gas": {"Al–Cl": 2.123, "Al–Se": 2.533}}, "crystal": {"density_g_per_cm3": 1.985, "short_contacts_between_molecules_Å": {"Cl···H": 2.77, "Cl···C": 3.51, "Cl···Cl": 3.59, "Se···Al": 3.99}, "lowest_optical_modes_at_Γ_cm-1": "10 18 28 33 40 40 45 48 49 49 54 59", "space_group": "Pbcm", "hall_symbol": "-P 2c 2b", "cell_Å_and_degrees": [6.184, 12.6, 10.408, 90.0, 90.0, 90.0], "fractional_sites": "Se 0.3693 0.3640 0.7500; Cl 0.7952 0.5721 0.7500; Cl 0.3155 0.6225 0.5765; Al 0.4492 0.5598 0.7500; C 0.1553 0.3574 0.8900; H 0.0412 0.4234 0.8799; H 0.2451 0.3629 0.9805; H 0.0742 0.2803 0.8799"}, "gas": {"Al(C2H6Se)Cl3": {"search": "The learned potential OrbMol-v2 relaxed 16 shaken starts, with any groups turned, and no other isomer tried. DFT relaxed the shape that it has in the crystal's start, and the potential's lowest. They ended within 0.3 kJ/mol.", "ligand_atoms_at_bonding_distance": "Al has 3 Cl and 1 Se", "dipole_D": 6.31, "symmetry_within_0.3_Å": {"symmetry_number": 1}, "lowest_modes_cm-1": "36 66 86 119 120 126 146 152 169 169 208 269", "structure_Å": "Se -0.561 -1.026 1.019; Cl -1.011 1.449 -1.638; Cl 1.549 1.873 0.841; Cl 1.822 -0.754 -1.652; Al 0.602 0.586 -0.551; C -1.919 0.208 1.732; C -1.696 -1.938 -0.305; H -2.368 0.759 0.898; H -1.389 0.892 2.405; H -2.662 -0.380 2.282; H -1.028 -2.581 -0.890; H -2.438 -2.538 0.234; H -2.166 -1.184 -0.946"}}}, "run_times": ["r²SCAN single point on a molecule, to choose its spin, in VASP (13 atoms): 60 s on 16 vCPUs (AMD EPYC).", "rev-vdW-DF2 relaxation of a crystal and its cell in VASP (52 atoms): 163 s on 16 vCPUs (AMD EPYC).", "rev-vdW-DF2 force constants of a crystal by finite differences in VASP (104 atoms): 1,784 s on 16 vCPUs (Intel Xeon).", "phonons and free energies from the force constants, in Phonopy (52 atoms): 4 s on 4 vCPUs (AMD EPYC).", "single points on a crystal, up to r²SCAN+rVV10, in VASP (52 atoms): 206 s on 16 vCPUs (AMD EPYC).", "single points on a crystal, up to PBE0, in VASP (52 atoms): 806 s on 16 vCPUs (Intel Xeon).", "rev-vdW-DF2 single point on a molecule in its crystal's shape, in VASP (13 atoms): 69 s on 16 vCPUs (AMD EPYC).", "a search of a molecule's shapes, with the learned potential OrbMol-v2 (13 atoms): 18 s on 8 vCPUs (AMD EPYC).", "rev-vdW-DF2 relaxation of a molecule in VASP, 2 runs (13 atoms): 130 to 565 s each on 16 vCPUs (AMD EPYC).", "rev-vdW-DF2 force constants of a molecule by finite differences in VASP (13 atoms): 1,476 s on 16 vCPUs (AMD EPYC).", "single points on a molecule, up to r²SCAN+rVV10, in VASP (13 atoms): 217 s on 16 vCPUs (AMD EPYC).", "single points on a molecule, up to PBE0, in VASP (13 atoms): 70 s on 16 vCPUs (Intel Xeon)."]}